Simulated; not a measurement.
{"formula": "Tl4IBr3", "space_group": "Cmmm", "property": "effective masses", "method": {"name": "r²SCAN+rVV10 without spin–orbit coupling or phonons, as the bare bands' conductivity masses, averaged over each edge's carriers at 300 K", "program": "The DFT code and BoltzTraP2 26.3.1", "known_error": "Without spin–orbit coupling, masses in compounds of Tl, Pb, Bi, Po or At can be far off, and in our tests on two lead chalcogenides were about four times the measured ones or more."}, "notes": ["A carrier's mass is the harmonic mean over directions.", "The distance to the next band is the least at one k-point, among the states within 0.1 eV of the edge.", "Spin–orbit coupling on its heavy atoms can change the masses markedly.", "The remaining notes are on the crystal's structure and ground state.", "Without spin–orbit coupling, the gap in r²SCAN+rVV10 of a halide of Tl or Pb is typically about 10% too narrow.", "With spin–orbit coupling a gap in r²SCAN+rVV10 is usually too narrow, so it needn't be nearer the real one than the gap without."], "structure": {"cell": {"a": 9.435, "b": 13.388, "c": 4.746}, "sites": [["Tl", "4g", 0.2377, 0, 0], ["Tl", "4j", 0, 0.2441, 0.5], ["I", "2c", 0.5, 0, 0.5], ["Br", "2d", 0, 0, 0.5], ["Br", "4e", 0.25, 0.25, 0]], "relaxed_in": "r²SCAN+rVV10", "starting_structure": "a calculated one from the Alexandria database"}, "values": {"electron_mass_mₑ": 0.33, "electron_masses_by_direction_mₑ": {"along b": 0.32, "along c": 0.34, "along a": 0.34}, "electron_density_of_states_mass_mₑ": 0.51, "effective_density_of_conduction_states_at_300_K_per_cm3": 9e+18, "conduction_bottom_at": "Γ", "distance_to_the_next_conduction_band_eV": 0.23, "hole_mass_mₑ": 0.4, "hole_masses_by_direction_mₑ": {"along c": 0.33, "along a": 0.37, "along b": 0.56}, "hole_density_of_states_mass_mₑ": 0.53, "effective_density_of_valence_states_at_300_K_per_cm3": 9.7e+18, "valence_top_at": "Γ", "distance_to_the_next_valence_band_eV": 0.06}, "ground_state": {"method": "r²SCAN+rVV10", "program": "dft", "energy_above_hull_meV_per_atom": 36, "magnetic_order": "none"}, "run_times": {"this_property": ["r²SCAN+rVV10 single point with band energies (8 atoms, 32 k-points, bands at 42 k-points): 24 s on 4 vCPUs (Intel Xeon).", "r²SCAN+rVV10 single point with band energies, 5 runs (8 atoms, 32 k-points): from 10 s (bands at 141 k-points) to 20 s (bands at 320 k-points) on 16 vCPUs (Intel Xeon), summing to 64 s.", "BoltzTraP2, band interpolation and Boltzmann transport (8 atoms, 4 bands, 479 irreducible k-points): 13 s on 4 vCPUs (AMD EPYC).", "Together these used 20 vCPU-minutes."]}}